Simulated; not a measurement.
{"defect": "a dangling bond on Si, backed by three Si", "passivant": "O", "place": "1.0 Å into the Si from interface 2, Si(001) under Si₂N₂O", "stack": "Si₂N₂O on Si(001)", "series": ["one dangling bond's passivants (at H120, a dangling bond on Si, backed by three Si) in a stack of Si₂N₂O on Si(001), by the passivant", "O on the dangling bonds in a stack of Si₂N₂O on Si(001)"], "model": "The clean cell has 244 atoms and is 11.5 × 11.5 Å in the plane. It repeats 18 Å of Si and 10 Å of amorphous Si₂N₂O, with no vacuum. In the plane the Si has r²SCAN's lattice constant (a = 5.444 Å). The film is one small, fully bonded network of about 2.9 g/cm³, which stands in for the glass. The channel's atoms with one, two and three bonds to O or N number 2, 6 and 1 at interface 1, and 2, 6 and 1 at interface 2. The cell is one of 48 networks that were annealed by switching bonds under a model of springs, with eight H atoms on chosen sorts of site. The learned potential PET-MAD relaxed the lowest, and r²SCAN chose among eight for a low energy, a clean gap, a small field in the channel and a usual density. The first choice broke bonds as it aged, and this is a later one. The cell was aged until 47 anneals and pushes with PET-MAD proposed nothing that r²SCAN put 0.01 eV lower. r²SCAN then relaxed its atoms and its period. A real interface has many local structures, and this is only one.", "method": "Plane-wave PAW DFT in our DFT code, with waves that fade out about a cutoff of 510 eV and end at 561, the one k-point (¼, ¼, ¼) and 0.01 eV of Gaussian smearing. The meta-GGA r²SCAN and the screened hybrid HSE06 each relaxed all the atoms, at a fixed lattice. The learned potential PET-MAD, which knows no charge, relaxed 12 starts of the bare defect and 54 with the passivant, and proposed their forms. Rough neutral single points, and then the relaxed states' orbitals, suggested which charges could be stable with the Fermi level between about -1.6 and 2.7 eV on HSE06's scale below. No charge past ±4 was tried, nor past ±2 in a cell that differs from the clean one only by an O atom or an added H. r²SCAN relaxed the likeliest forms, and any that were built by rule, with the charge +1, 0 or −1 when bare and 0 or −1 with the passivant. In each charge that the passivated one held, it also relaxed any new form among the lowest two that another learned potential found from those forms and 32 or more distortions. For the passivated defect that search had two rounds, whose starts and forms are counted together, repeats included. The second had more and other distortions, and handed up to twice as many forms to r²SCAN. HSE06 relaxed the lowest of them, and further starts. Each charge's lowest state was then solved again with a free spin and a search for lower electronic states. A charge counts only if it stays at the defect, and its periodic images are removed by this study's own solution of Komsa and Pasquarello's model for layered dielectrics. The single points are only of the charges that HSE06 holds. So small a cell can't show a shallow level. A layer's band edges are calculated apart, in the same functional on a k-mesh, and lined up by the potential at its inner atoms. They are the bulk material's, and lack a thin layer's confinement, though a monolayer's are those of the lone sheet. A crystal's have r²SCAN's shift from spin–orbit coupling, which nothing else has, and a glass's lie in the tails of its bands. No energy has vibrations or temperature.", "known_errors": "Against 10 measured activation energies of H₂'s reaction with dangling bonds and of the H's loss, with zero-point terms, HSE06 was 0.35 eV off on average (16% of their size). That missed our marks, but beat predicting no change between like cases. The others' mean misses were: HISS 0.36 eV (17%), r²SCAN 0.39 eV (18%). At the Si and Ge of a channel, its barriers counted from H₂ in the gas were on average 0.33 eV too low (21%), and its energies to free an H atom 0.48 eV too high (18%). Some of the measured barriers count from H₂ dissolved in the oxide, which could move that first error by 0.1 eV (6%) either way. Those are all in Si, SiGe, SiC or SiO₂, and no other material's, passivant's or step's energy was checked. r²SCAN's anharmonic X–H stretches were on average 2.6% from 12 measured ones, some of them on free surfaces. That failed our check, as it did no better between like cases than predicting no change. Against 10 measured levels of dangling bonds at Si and SiC under SiO₂, HSE06 was 0.58 eV off on average (28% of the gap). That failed our check, as it did no better between like cases than predicting no change. On Si its +1/0 levels were on average 0.31 eV too low (28%), and its 0/−1 levels 0.13 eV too high (12%). On SiC those of a C adatom over a second-layer C, which may not be the measured centre, were 2.01 eV too high (62%). Against 46 measured levels of main-group defects in bulk crystals, placed in the middle of such stacks' channels, HSE06 gave a value for 43, and was 0.13 eV off on average (7% of the gap). That missed our marks, but beat predicting no change between like cases. Against 24 measured levels of transition metals placed likewise, HSE06 was 0.18 eV off on average (13% of the gap). That passed our check. Against 9 measured levels in insulators, which are less surely assigned, HSE06 gave a value for 7, and was 0.54 eV off on average (8% of the insulator's calculated gap), mostly too low. That missed our marks, but beat predicting no change between like cases. Against 36 measured valence offsets at insulators, HSE06 was 0.73 eV off on average (36% of their size), mostly too low. That missed our marks, but beat predicting no change between like cases. HSE06's isotropic hyperfine couplings were a median of 22% from 9 measured ones. That missed our marks, but beat predicting no change between like cases. A 4×4 k-mesh moved r²SCAN's formation energies of seven defects by up to 0.03 eV (about 1%) in a stack on Si that is 12 Å wide, and a Si vacancy's by 0.18 eV (about 5%) in one of 11 Å. The search for forms had one round unless the method says two, and it can miss a lower one, above all in a glass. After one round, a harder search put some charge over 0.1 eV lower in r²SCAN in 18 of 70 random defects, by 0.55 eV on average (19% of those formation energies) and up to 1.3. After two, a third round did so in 8 of 50 others, by 0.47 eV on average (23% of those formation energies) and up to 1.0. A state with fewer than two unpaired electrons had our DFT code's light search for lower electronic states, and its standard one lowered none of 180 such states. In 139 defects, VASP's r²SCAN levels on the same structures differed by 0.02 eV on average (0.8% of the first layer's HSE06 gap). In 73 cases drawn at random, a wider search from another seed found a passivated form over 0.1 eV lower in r²SCAN for 21, by up to 3.44 eV (74% of its binding energy). In 69 cases, VASP's r²SCAN binding energy on the same structures differed by 0.03 eV on average (0.5%).", "notes": ["The stack was built round an H atom at this site, so a larger passivant may have less room than one that was there as the insulator grew.", "In each charge the search preferred forms in which the passivant stays as a cap on that atom. One with other bonds can be lower.", "In HSE06 the passivant isn't only a cap, as it also bonds to other atoms: in charge −1, Si208. Such a charge's energies aren't those of one bond.", "Bare: At a level outside the gap of Si, one of the two charges would in time give its carrier to those bands. It stays at the defect here, since this thin cell's gap is wider or its own atoms hold it.", "With the passivant: None of the other charges that were tried gave HSE06 a deep level in that range. This cell can't show a shallow level."], "conventions": "Edges, levels and orbitals count from each functional's own valence edge of Si, where that layer comes nearest to the bare defect. A built-in field makes that edge vary with depth, which moves any energy that changes the charge. A binding energy is what it takes to remove the passivant, and a reaction energy is negative where passivation gives energy off. An energy at an edge or at mid-gap has the Fermi level there in Si, and each defect in its lowest held charge. Atoms keep their numbers in the clean stack, added ones follow those, and z runs across the layers. Each near atom is at its periodic image nearest the defect, so a bond may cross the cell's edge. An IAO charge is an atom's charge in our DFT code's intrinsic atomic orbitals.", "band_edges_eV": {"HSE06": {"Si": {"valence": 0.0, "conduction": 1.13}, "amorphous Si₂N₂O": {"valence": -1.78, "conduction": 3.23}}, "HISS": {"Si": {"valence": 0.0, "conduction": 1.41}, "amorphous Si₂N₂O": {"valence": -2.08, "conduction": 3.8}}, "TASK": {"Si": {"valence": 0.0, "conduction": 1.0}, "amorphous Si₂N₂O": {"valence": -1.65, "conduction": 3.64}}, "r²SCAN": {"Si": {"valence": 0.0, "conduction": 0.76}, "amorphous Si₂N₂O": {"valence": -1.43, "conduction": 2.64}}, "G₀W₀ from HSE06, in the bulk crystal, on HSE06's scale, with no like correction to the defect's levels": {"known_error": "G₀W₀'s edges aren't shown to be better than the hybrids'. It has no vertex terms or vibrations, its gap of Si is 1.41 eV, or 26% over the 1.12 measured at room temperature, and a start from r²SCAN made seven crystals' gaps 6 to 15% narrower.", "Si": {"valence": -0.55, "conduction": 0.86}}}, "binding_energy_eV": {"against a free O atom": {"with both in charge −1": {"HSE06": 6.71, "HISS": 6.87, "r²SCAN": 7.02}, "at the valence edge": {"HSE06": 5.79, "HISS": 5.52, "r²SCAN": 6.35}, "at mid-gap": {"HSE06": 6.35, "HISS": 6.31, "r²SCAN": 6.73}, "at the conduction edge": {"HSE06": 6.71, "HISS": 6.87, "r²SCAN": 7.02}}}, "reaction_energy_at_mid-gap_eV": {"exchanging atoms with O₂ molecules": {"HSE06": -3.63, "HISS": -3.78, "r²SCAN": -3.9}, "from H₂O, giving off H₂": {"HSE06": -1.02, "HISS": -1.02, "r²SCAN": -1.42}}, "effect on the gap of Si": {"bare, it has a deep level in the gap; with the passivant, it has the charge −1 across the gap, as a fixed charge or an ionised acceptor": ["HSE06", "HISS", "r²SCAN"]}, "lowest_held_charges_as_the_Fermi_level_rises_through_that_gap": {"bare": {"HSE06": ["0", "−1"], "HISS": ["+1", "0", "−1"], "TASK": ["0", "−1"], "r²SCAN": ["0", "−1"]}, "passivated": {"HSE06": ["−1"], "HISS": ["−1"], "r²SCAN": ["−1"]}}, "charge_transition_levels_eV": {"bare": {"+1/0": {"HSE06": -0.02, "HISS": 0.08, "TASK": -0.29, "r²SCAN": -0.28}, "0/−1": {"HSE06": 0.93, "HISS": 1.26, "TASK": 0.8, "r²SCAN": 0.67}}, "passivated": "No deep level was found."}, "agreement_of_the_functionals": {"spread_of_the_binding_energy_at_mid-gap": "0.42 eV, or 7% of HSE06's binding energy", "all_give_the_reaction_with_the_elements_one_sign": true, "all_give_one_effect_on_the_gap": true}, "bare_at_mid-gap_in_HSE06": [{"charge": "0", "net_spin_moment_mu_B": 1, "atoms": [{"atom": "Si8", "bonds_angstrom": {"Si16": 2.355, "Si17": 2.363, "Si2": 2.436}, "bond_angles_degrees": [107.9, 110.2, 112.4], "iao_charge": -0.03, "iao_charge_in_the_clean_stack": 0.11}], "largest_move_of_a_host_atom_angstrom": {"within 5 Å": 0.08, "beyond": 0.05}, "hirshfeld_spins": {"Si8": 0.55}, "hyperfine_couplings_MHz": [{"atom": "Si8", "isotope": "Si-29", "isotropic": -271.8, "principal_values": [-410.7, -203.6, -201.2]}, {"atom": "Si19", "isotope": "Si-29", "isotropic": -35.5, "principal_values": [-40.5, -33.5, -32.4]}, {"atom": "Si20", "isotope": "Si-29", "isotropic": -30.1, "principal_values": [-33.5, -29.1, -27.8]}, {"atom": "Si2", "isotope": "Si-29", "isotropic": -13.2, "principal_values": [-22.9, -9.0, -7.7]}], "localised_orbitals": [{"eV": -0.29, "spin": "up", "filling": 1.0, "share_on_the_near_atoms": 0.41, "largest_shares": {"Si8": 0.21}}, {"eV": 1.2, "spin": "down", "filling": 0.0, "share_on_the_near_atoms": 0.63, "largest_shares": {"Si8": 0.32, "Si2": 0.05}}], "included_correction_for_periodic_images_eV": 0.0}], "passivated_in_HSE06": [{"charge": "−1", "net_spin_moment_mu_B": 0, "atoms": [{"atom": "O245", "bonds_angstrom": {"Si208": 1.599, "Si8": 1.637}, "bond_angles_degrees": [132.5], "iao_charge": -0.9}, {"atom": "Si8", "bonds_angstrom": {"O245": 1.637, "Si16": 2.339, "Si17": 2.364, "Si2": 2.418}, "bond_angles_degrees": [103.5, 106.4, 109.6, 110.7, 111.7, 114.6], "iao_charge": 0.52, "iao_charge_in_the_clean_stack": 0.11}, {"atom": "N144", "bonds_angstrom": {"Si192": 1.624, "Si2": 1.645}, "bond_angles_degrees": [168.3], "iao_charge": -1.15, "iao_charge_in_the_clean_stack": -1.1}, {"atom": "Si198", "bonds_angstrom": {"O225": 1.623, "O232": 1.641, "O234": 1.652, "N162": 1.702}, "bond_angles_degrees": [95.8, 101.2, 108.6, 108.7, 119.1, 124.9], "iao_charge": 1.72, "iao_charge_in_the_clean_stack": 1.66}, {"atom": "Si208", "bonds_angstrom": {"O245": 1.599, "O240": 1.602, "O244": 1.614, "O226": 1.618}, "bond_angles_degrees": [102.6, 106.5, 110.3, 111.5, 112.1, 113.3], "iao_charge": 1.8, "iao_charge_in_the_clean_stack": 1.8}, {"atom": "O234", "bonds_angstrom": {"Si204": 1.643, "Si198": 1.652}, "bond_angles_degrees": [131.1], "iao_charge": -0.91, "iao_charge_in_the_clean_stack": -0.92}], "new_bonds_angstrom": {"Si8–O245": 1.64, "N152–Si209": 2.01, "Si198–O234": 1.65, "Si208–O245": 1.6}, "broken_bonds_angstrom": {"N144–Si198": 3.22, "Si208–O234": 2.9}, "largest_move_of_a_host_atom_angstrom": {"within 5 Å": 0.87, "beyond": 1.08}, "included_correction_for_periodic_images_eV": 0.07, "near_atoms_angstrom": {"O245": [-0.27, 0.08, -0.77], "Si8": [0.27, -0.08, 0.77], "Si208": [-1.7, -0.19, -1.44], "Si16": [-0.44, 1.83, 1.92], "Si2": [2.67, -0.26, 0.5], "Si17": [-0.56, -2.06, 1.76], "O240": [-2.85, -0.36, -0.34], "O244": [-1.46, -1.58, -2.22], "O242": [0.32, 2.4, -2.21], "N144": [3.02, -0.82, -1.01], "O226": [-1.96, 1.04, -2.46], "Si9": [-0.44, 3.76, 0.55], "Si181": [-0.85, 1.95, -3.24], "Si19": [1.5, 1.84, 3.21], "Si10": [3.26, 1.84, 1.58], "Si20": [1.31, -2.17, 3.22], "Si192": [3.09, -1.2, -2.58], "Si11": [3.3, -1.98, 1.99], "Si205": [-0.95, -2.16, -3.63], "Si29": [1.37, -0.15, 4.49], "O234": [-4.14, -0.92, -2.82], "O225": [-5.49, -0.21, -0.8], "Si204": [-3.64, -2.08, -3.87], "N162": [4.75, -1.44, -3.14], "Si198": [-5.66, -0.41, -2.4], "O232": [5.31, 0.98, -3.05]}}], "higher_forms_with_the_passivant": {"charge −1": {"r²SCAN": [{"eV_higher": 0.4, "net_spin_moment_mu_B": 0, "new_bonds_angstrom": {"Si8–O245": 1.6, "Si208–O245": 1.75}}]}}, "charges_tried_and_not_held_with_the_passivant": {"HSE06": {"0": "a hole lay in the stack's own filled states, wholly or in part"}, "r²SCAN": {"0": "a hole lay in the stack's own filled states, wholly or in part"}}, "run_times": ["r²SCAN relaxation in our DFT code, 10 runs (243 to 244 atoms): 43 to 359 s each on 16 vCPUs (AMD EPYC, Intel Xeon).", "search of the defect's forms with the learned potential PET-MAD, 3 runs (243 to 244 atoms): 284 to 473 s each on 16 vCPUs (AMD EPYC).", "r²SCAN single point with a search for lower states in our DFT code, 4 runs (243 to 244 atoms): 87 to 348 s each on 16 vCPUs (AMD EPYC, Intel Xeon).", "r²SCAN rough single points on the proposed forms in our DFT code, 4 runs (243 to 244 atoms): 64 to 148 s each on 16 vCPUs (AMD EPYC, AMD EPYC 9755, Intel Xeon, Intel Xeon Platinum 8488C).", "HSE06 relaxation in our DFT code (244 atoms): 251 s on 16 vCPUs (AMD EPYC).", "HSE06 single point with a search for lower states in our DFT code, 2 runs (243 to 244 atoms): 364 to 626 s each on 32 vCPUs (AMD EPYC).", "HSE06 relaxation in our DFT code, 3 runs (243 atoms): 19 to 23 s each on one H200.", "HSE06 single point with a search for lower states in our DFT code, 2 runs (243 atoms): 28 to 32 s each on one H200.", "HISS single point with a search for lower states in our DFT code, 3 runs (243 atoms): 45 to 62 s each on one H200.", "HISS single point with a search for lower states in our DFT code (244 atoms): 365 s on 32 vCPUs (AMD EPYC).", "TASK single point with a search for lower states in our DFT code, 4 runs (243 to 244 atoms): 93 to 336 s each on 16 vCPUs (AMD EPYC, Intel Xeon).", "r²SCAN relaxation in our DFT code, 7 runs (244 atoms): 11 to 17 s each on one H100.", "relaxations with a learned potential, and not DFT, 2 runs (244 atoms): 6 to 11 s each on one shared H100.", "r²SCAN single point with a search for lower states in our DFT code (244 atoms): 13 s on one H100.", "HSE06 relaxation in our DFT code, 2 runs (244 atoms): 14 to 65 s each on one H100.", "HSE06 single point with a search for lower states in our DFT code (244 atoms): 30 s on one H100.", "HISS single point with a search for lower states in our DFT code (244 atoms): 44 s on one H100."]}